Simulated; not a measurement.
{"film": "amorphous Ga₂O₃", "defect": "one added H", "method": "Plane-wave PAW DFT in VASP 6.6.1, with the potentials In_d, Ga_d_GW, Zn, O and H, at 450 eV, in a periodic amorphous cell of about 72 metal atoms, made self-consistent at the one k-point (¼, ¼, ¼). Each run begins with a rough one in PBEsol, which in a charged cell gives a BRMIX warning, as it starts from neutral atoms. Every run is a single point at a structure that r²SCAN relaxed in our DFT code, in a cell that a learned potential had quenched. A defect's structure is a minimum from a search about one site. It needn't be the lowest there, nor its charge the stable one. The cell has one defect for about 100 O, and a uniform background cancels any charge. Its O are matched to the perfect film's by the least movement, which also names any vacant site, and a distance from the defect is from the nearest of that site and its H. The O K edge is the absorption of X-rays by one O's 1s electron, in the dipole approximation, as the mean of three polarisations. The cell is made self-consistent, without spin, with a whole 1s electron or half of one taken from that O and from the cell, in the meta-GGA r²SCAN or LAK. With that density held, the empty levels are found at four special k-points. A line's energy is its level, plus the cost in total energy of the whole hole in the same functional, plus one constant for each method, which puts crystalline ZnO's highest peak at 537.6 eV, the median of seven published spectra, which span 1.1 eV. Lines are Gaussians, 1 eV wide at half height, and there are no vibrations or excitations of a second electron. Everything is for 528 to 548 eV. The edge is where the cross-section first reaches 0.25 Mb, the mean energy is weighted by it, and a peak is a maximum that stands out by 3% of the highest. An initial-state shift is the depth of r²SCAN's 1s level with no hole, less the mean in the perfect cell. For that, the levels of the half of the atoms that lie furthest from the defect are aligned with the perfect cell's. The O is the hydroxyl's, or at a vacancy the one within 4 Å whose level the vacancy changes most, up or down. It's compared with the O at the same site of the perfect film. A film's spectrum would be the mean over all its O. The initial-state shifts aren't corrected for the charged defect's periodic images or background. In, Ga and Zn count as bonded to O within 2.65, 2.35 and 2.5 Å, and to H within 2.45, 2.2 and 2.25, and H to O within 1.3.", "film's_making": "The film is modelled by 8 cubic, periodic and stoichiometric cells of 180 atoms, with no surface and no hydrogen of their own. A learned potential cooled each from a melt, at 10 K/ps from 1,900 to 700 K, at no pressure. r²SCAN relaxed the cells to zero pressure, though a cube keeps a shear stress of about 1 GPa, and aged them: it put a vacancy (neutral, and +2) or a proton at each O, or a hydride beside each metal atom, relaxed, undid that and relaxed again, and kept any form that was over 0.04 eV lower with no O–O or metal–metal bond. A wider search can still find lower ones. A sputtered or ALD film isn't made so, and its structure may differ.", "known_errors": "At three sites in r²SCAN with a whole hole, a 3×3×3 mesh in place of the four k-points changed the cross-section by 1% on average, and moved the edge and peaks by at most 0.1 eV, though a faint peak can come or go. No larger cell was tried, and no second code has repeated a spectrum.", "lab_check": "Six measured peaks of crystalline β-Ga₂O₃, In₂O₃ and Mg(OH)₂ were compared with our nearest ones. On the scale that we had fixed beforehand, from the highest peaks of ZnO and MgO, r²SCAN's with a whole hole were 1.0 eV off on average, or 30% of the peaks' spacing, which misses our bar of 15%. That matched different peaks of MgO, so after seeing the spectra we set the scale here on ZnO alone. On it the miss is 0.5 eV (15%) with a whole hole in either functional, which is no fresh test. Half a hole does as well on the oxides, but gives no separate first peak in the hydroxide. The heights weren't checked, and we found no measured spectrum of a film like these or of a defect.", "series": "O K edges: added H atoms in amorphous Ga₂O₃", "cell": {"name": "cell 1, site 80", "atoms_with_no_defect": "Ga72 O108", "side_Å": 12.95, "film's_density_g/cm³": 5.26}, "charge": "+1", "hydrogen_is": "a hydroxyl", "atoms_within_4_Å_of_the_defect_or_described_below,_by_their_numbers_in_this_cell,_xyz_in_Å": "H 180: 0.00 0.00 0.00; O 151: -0.46 0.70 -0.49; O 170: 1.33 -1.72 1.07; Ga 22: -0.68 2.34 0.48; O 175: 0.67 1.91 1.67; Ga 53: -1.35 0.59 -2.20; O 82: 0.23 -2.20 -1.77; Ga 25: 1.79 1.17 -2.00; O 166: 2.68 1.22 -0.43; Ga 71: 1.68 -2.42 -0.63; O 88: 0.48 0.29 -3.01; O 159: 2.51 -1.21 -1.80; Ga 18: -1.55 -2.49 -1.61; O 104: -1.39 -1.68 2.58; Ga 5: 0.00 -2.77 1.97; Ga 31: 2.33 -0.82 2.39; O 152: -2.38 -0.97 -2.34; O 155: -2.53 1.97 -1.43; O 100: -2.39 2.33 1.16; Ga 68: 2.48 2.28 1.12; O 105: 0.77 2.71 -2.24; Ga 42: 1.28 -1.37 -3.32; O 140: 0.98 -0.67 3.63; O 80: -2.47 -2.92 -0.10; O 143: -1.27 1.06 3.53; O 173: 3.15 0.80 2.22", "O": "atom 151", "is": "a hydroxyl's O", "neighbours_(and_how_many_O_each_metal_has)": "Ga at 1.92 Å (4 O), Ga at 1.93 Å (5 O); H at 0.968 Å", "from_the_defect_Å": 0.97, "in_the_perfect_film": "Ga at 1.85 Å (4 O), Ga at 1.85 Å (5 O), Ga at 2.08 Å (6 O)", "moved_from_there_Å": 0.4, "initial-state_shift_in_r²SCAN_eV": 1.24, "of_which_the_change_from_the_perfect_film_eV": 1.59, "absorption_in_the_perfect_film": {"cross-section_in_Mb_at_every_0.5_eV_from_528_eV": {"r²SCAN, whole hole": "0.00 0.00 0.00 0.00 0.00 0.00 0.01 0.03 0.10 0.24 0.46 0.75 1.07 1.33 1.44 1.13 0.81 0.67 0.57 0.56 0.58 0.59 0.62 0.57 0.60 0.67 0.67 0.64 0.55 0.47 0.39 0.36 0.38 0.40 0.40 0.37 0.35 0.35 0.34 0.32 0.31", "r²SCAN, half a hole": "0.00 0.00 0.00 0.00 0.00 0.00 0.02 0.04 0.10 0.18 0.30 0.47 0.72 1.15 1.50 1.42 1.16 0.91 0.76 0.73 0.70 0.72 0.70 0.69 0.78 0.83 0.87 0.84 0.72 0.58 0.49 0.48 0.49 0.49 0.49 0.46 0.44 0.41 0.38 0.36 0.37", "LAK, whole hole": "0.00 0.00 0.00 0.00 0.00 0.00 0.01 0.04 0.12 0.25 0.46 0.73 1.04 1.32 1.49 1.15 0.74 0.58 0.55 0.56 0.55 0.55 0.58 0.54 0.57 0.65 0.65 0.63 0.55 0.46 0.38 0.34 0.36 0.39 0.39 0.35 0.34 0.35 0.33 0.32 0.31"}, "peaks_in_eV_(and_Mb)": {"r²SCAN, whole hole": "534.9 (1.45), 538.9 (0.62), 540.7 (0.68), 544.8 (0.41)", "r²SCAN, half a hole": "535.1 (1.52), 541.1 (0.88)", "LAK, whole hole": "534.9 (1.49), 540.7 (0.66), 544.8 (0.39)"}, "edge_eV": {"r²SCAN, whole hole": 532.54, "r²SCAN, half a hole": 532.8, "LAK, whole hole": 532.5}, "mean_energy_eV": {"r²SCAN, whole hole": 538.73, "r²SCAN, half a hole": 539.17, "LAK, whole hole": 538.69}}, "absorption_with_the_defect": {"cross-section_in_Mb_at_every_0.5_eV_from_528_eV": {"r²SCAN, whole hole": "0.00 0.00 0.00 0.00 0.00 0.00 0.00 0.00 0.00 0.00 0.01 0.04 0.11 0.24 0.59 1.22 1.84 1.95 1.61 1.08 0.72 0.68 0.69 0.62 0.62 0.59 0.47 0.42 0.49 0.62 0.64 0.59 0.52 0.41 0.32 0.30 0.31 0.34 0.40 0.42 0.41", "r²SCAN, half a hole": "0.00 0.00 0.00 0.00 0.00 0.00 0.00 0.00 0.00 0.00 0.00 0.02 0.06 0.13 0.25 0.46 0.83 1.23 1.45 1.51 1.33 1.11 1.00 0.92 0.90 0.80 0.61 0.56 0.68 0.78 0.80 0.78 0.65 0.48 0.40 0.39 0.38 0.43 0.48 0.47 0.45", "LAK, whole hole": "0.00 0.00 0.00 0.00 0.00 0.00 0.00 0.00 0.00 0.00 0.01 0.08 0.18 0.30 0.63 1.24 1.83 1.90 1.53 1.05 0.73 0.65 0.61 0.55 0.54 0.53 0.46 0.40 0.44 0.58 0.65 0.60 0.53 0.44 0.34 0.30 0.30 0.33 0.38 0.40 0.40"}, "peaks_in_eV_(and_Mb)": {"r²SCAN, whole hole": "536.3 (1.98), 542.8 (0.65)", "r²SCAN, half a hole": "537.4 (1.51), 542.8 (0.80)", "LAK, whole hole": "536.3 (1.94), 543.0 (0.65)"}, "edge_eV": {"r²SCAN, whole hole": 534.52, "r²SCAN, half a hole": 535.01, "LAK, whole hole": 534.34}, "mean_energy_eV": {"r²SCAN, whole hole": 539.53, "r²SCAN, half a hole": 540.35, "LAK, whole hole": 539.46}}, "change_from_the_perfect_film_eV": {"edge": {"r²SCAN, whole hole": 1.98, "r²SCAN, half a hole": 2.21, "LAK, whole hole": 1.84}, "mean energy": {"r²SCAN, whole hole": 0.81, "r²SCAN, half a hole": 1.18, "LAK, whole hole": 0.77}}, "run_times": ["r²SCAN ground state, with core levels and field gradients, in VASP, 2 runs (180 to 181 atoms): 492 to 884 s each on 16 vCPUs (AMD EPYC).", "r²SCAN single point with a core hole, and its absorption at that density, in VASP, 2 runs (180 to 181 atoms): 1,821 to 1,948 s each on 16 vCPUs (Intel Xeon).", "r²SCAN single point with half a core hole, and its absorption at that density, in VASP, 2 runs (180 to 181 atoms): 1,897 to 2,633 s each on 16 vCPUs (Intel Xeon).", "LAK single point with a core hole, and its absorption at that density, in VASP, 2 runs (180 to 181 atoms): 2,269 to 3,248 s each on 16 vCPUs (AMD EPYC).", "LAK ground state, with core levels and field gradients, in VASP, 2 runs (180 to 181 atoms): 582 to 584 s each on 16 vCPUs (AMD EPYC, Intel Xeon)."]}